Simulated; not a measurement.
{"formula": "Nb2Fe3Pt4", "space_group": "C2/m", "property": "magnetocrystalline anisotropy and orbital moments", "method": {"name": "r²SCAN with spin–orbit coupling, in the projected form, by second variation, summed by tetrahedra, without the spins' canting", "program": "dft", "known_error": "On 20 ferromagnetic metals in our tests, given their measured structures and orders, it had the measured easy direction for 16 and the anisotropy constant within a factor of two for 10, but another order can reverse its sign. r²SCAN has no unique form for spins that can tilt. On 60 random magnets with small cells, in the DFT code but with smearing, older PAW data and coarser k-meshes, the spin–orbit part in its multicollinear form, which we trust less, differed from the projected form's by a median of 21%, and had the other sign for 6."}, "notes": ["The anisotropy field is 2K/M, the magnetic hardness is √(K/μ₀M²), and the bound on the energy product is for a coercivity as large as that field.", "With so heavy an element, second variation can be a third off a self-consistent result.", "The anisotropy is for 0 K, and includes the dipolar energy. We haven't tested the orbital moments against measurements.", "An element's sites are numbered as they come in the structure.", "The remaining notes are on the crystal's structure and ground state.", "r²SCAN puts the magnetic metals Cr, Fe and Co too low in energy beside many of their compounds, so one that has been made can seem unstable, most of all where that element is among its competing phases.", "r²SCAN can give a metal moments that are too large, or that the real one lacks, and can choose the wrong order."], "structure": {"cell": {"a": 8.82, "b": 3.867, "c": 8.244, "beta": 109.14}, "sites": [["Nb", "4i", 0.3299, 0, 0.7752], ["Fe", "2a", 0, 0, 0], ["Fe", "4i", 0.3383, 0, 0.4466], ["Pt", "4i", 0.0096, 0, 0.3363], ["Pt", "4i", 0.3348, 0, 0.1123]], "relaxed_in": "r²SCAN", "starting_structure": "a calculated one from the Alexandria database"}, "values": {"anisotropy_constant_MJ_per_m3": 1.0, "anisotropy_energy_meV_per_magnetic_atom": 0.28, "easy_axis": "[0.56 0 1]", "hard_axis": "[1 0 −0.36]", "direction_is_clear_of_the_k_point_error": true, "anisotropy_field_T": 3.5, "magnetic_hardness_parameter": 1.55, "bound_on_the_energy_product_kJ_per_m3": 103, "spin_magnetisation_T": 0.72, "orbital_moments_μB": {"spins along [0.56 0 1]": {"Nb": -0.014, "Fe1": 0.056, "Fe2": 0.07, "Pt1": 0.042, "Pt2": 0.029}, "spins along b": {"Nb": -0.011, "Fe1": 0.056, "Fe2": 0.074, "Pt1": 0.032, "Pt2": 0.029}}}, "ground_state": {"method": "r²SCAN", "program": "dft", "energy_above_hull_meV_per_atom": 72, "magnetic_order": "ferromagnetic"}, "notes_on_the_results": {"notes": ["Spin–orbit coupling is added to the collinear state by second variation. In r²SCAN the spin moments within atomic spheres are Nb −0.41, Fe1 2.98, Fe2 3.03, Pt1 0.15, Pt2 0.12 μB. The magnetic atoms are taken to be those of Fe1 and Fe2.", "The easiest direction is [0.56 0 1]. Spins along b cost 0.276 meV per magnetic atom more, and along [1 0 −0.36], the hardest, 0.430. The barrier between the first two is K = 1.00 MJ/m³, to within about 0.15 from the k-points and how they are summed.", "In meV per magnetic atom, the energy along b less that along [0.56 0 1] is made of +0.338 from spin–orbit coupling in second variation with smearing, −0.043 from removing the smearing and −0.018 from the dipolar fields between the atoms (without a sample's shape). Half the change in each element's spin–orbit energy is Nb +0.060, Fe −0.201, Pt +0.513. That splits what two elements cause together equally between them, and would add up to the first part if second order were exact.", "Orbital moments are means over a site's atoms, projected on orthogonalised (Löwdin) atomic orbitals, in second variation, and positive where parallel to the atom's spin.", "The dipolar part is summed over the spin density of the run without spin–orbit coupling. It leaves out each atom's field on itself, taking an atom to be all the points that lie nearest to it.", "In its projected form, r²SCAN sees the spin density only along the direction that is being tested, so a tilt of the spins away from that direction has no exchange field. Symmetry lets the spins cant when they lie along some of these directions. The projected form leaves out the energy of that canting, which can exceed the whole anisotropy, and reverse its sign.", "The finest k-mesh has 8,100 points. The directions' energies are summed on it by tetrahedra, which have no smearing but converge more slowly with the k-mesh. The density, the spin and orbital moments and the elements' shares have a Gaussian smearing of 0.1 eV. The PAW data and the cutoff, of 627 eV, are the defaults of the DFT code."]}, "run_times": {"this_property": ["r²SCAN single point (9 atoms, 300 k-points, spin-polarised): 28 s on 8 vCPUs (Intel Xeon).", "NumPy and SciPy, dipolar sum over the spin density: 4 s on 8 vCPUs (Intel Xeon).", "r²SCAN single point with force-theorem magnetic anisotropy, continued from the converged state, 2 runs (9 atoms, 300 k-points, spin-polarised): 4.8 min (2,400-point k-mesh for the non-self-consistent bands) and 14 min (8,100-point k-mesh for the non-self-consistent bands) on 8 vCPUs (Intel Xeon).", "Together these used 2.6 vCPU-hours."]}}